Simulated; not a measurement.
{"material": "amorphous Ga₃₀As₅S₆₅", "nominal_atomic_percent": {"As": 5.0, "Ga": 30.0, "S": 65.0}, "how_its_cells_were_made": "A learned potential (a NEP) cooled 6 melts of about 100 atoms (starting temperature 1200 K) at 0.7 K/ps, under 0.3 GPa, and another, PET-MAD, annealed them. VASP, in r²SCAN+rVV10 without spin, then relaxed each glass's atoms and volume at 0 K. The melts were cooled under a load, which was chosen to bring six trial glasses near their measured densities. So fast a quench leaves more disorder than a real glass has, and the composition may really crystallise or unmix.", "cell": "Number 1 of 6. One cell's values scatter about the glass's.", "atoms_in_the_cell": {"As": 5, "Ga": 29, "S": 63}, "structure": {"method": "A learned potential's quench, last relaxed in r²SCAN+rVV10 by our DFT code.", "cubic_cell_side_angstrom": 13.251, "positions_angstrom": {"As": [[9.14, 2.36, 12.94], [10.21, 0.88, 6.61], [9.54, 7.97, 9.87], [0.38, 4.2, 11.28], [13.03, 8.83, 7.32]], "Ga": [[8.5, 11.14, 10.68], [8.95, 6.89, 2.7], [2.1, 9.21, 9.35], [6.16, 6.79, 0.78], [1.32, 11.48, 12.35], [4.09, 4.98, 12.28], [7.37, 11.84, 0.6], [6.0, 13.24, 3.46], [8.18, 6.85, 6.76], [3.34, 0.5, 5.24], [0.54, 1.32, 6.38], [11.91, 10.88, 10.02], [5.23, 9.01, 7.55], [0.38, 12.91, 2.06], [1.11, 7.3, 12.53], [2.88, 1.76, 11.94], [5.63, 7.54, 4.4], [13.18, 5.07, 4.55], [3.06, 6.31, 2.5], [3.48, 2.4, 8.69], [2.75, 3.97, 5.54], [12.58, 6.2, 1.59], [5.72, 5.16, 6.98], [4.05, 12.1, 0.52], [7.5, 4.16, 4.43], [12.8, 11.35, 4.63], [10.53, 4.35, 10.45], [8.94, 0.76, 3.0], [11.75, 8.22, 4.54]], "S": [[4.17, 8.62, 5.67], [4.76, 2.98, 11.58], [11.83, 6.36, 5.78], [7.33, 1.8, 4.22], [2.54, 0.65, 7.38], [1.91, 2.32, 0.68], [1.37, 7.5, 8.08], [5.59, 10.52, 0.42], [10.17, 9.85, 5.07], [0.54, 9.29, 4.98], [12.7, 4.22, 2.58], [3.91, 4.47, 1.35], [9.81, 8.1, 7.69], [9.25, 11.63, 12.73], [1.03, 13.23, 4.47], [11.48, 8.68, 10.62], [3.63, 4.48, 7.65], [6.62, 0.77, 0.22], [11.17, 11.23, 6.21], [8.94, 5.98, 10.54], [10.9, 1.07, 4.41], [1.61, 2.33, 10.1], [12.14, 0.63, 7.7], [9.25, 2.58, 9.58], [10.24, 1.31, 1.27], [9.0, 4.66, 2.9], [5.7, 1.9, 8.99], [6.92, 10.69, 7.38], [4.61, 12.06, 4.68], [6.35, 7.02, 8.13], [2.14, 5.72, 11.15], [6.25, 0.72, 7.43], [9.29, 1.09, 10.95], [2.14, 5.97, 4.58], [7.77, 8.99, 10.57], [0.59, 3.56, 6.24], [5.16, 6.88, 12.03], [3.69, 2.45, 4.24], [7.87, 12.0, 2.94], [12.5, 4.78, 9.46], [12.34, 6.33, 12.59], [5.82, 12.01, 8.46], [5.99, 4.61, 1.55], [10.04, 11.84, 9.17], [3.23, 12.72, 11.68], [7.98, 4.5, 6.74], [0.11, 1.34, 0.6], [10.44, 2.82, 5.46], [5.44, 5.21, 4.7], [0.51, 10.74, 8.47], [12.62, 12.22, 11.67], [1.99, 11.38, 1.36], [6.51, 12.28, 10.36], [4.26, 9.6, 9.46], [10.75, 3.81, 12.65], [1.33, 7.47, 1.56], [11.12, 7.82, 2.39], [11.86, 11.67, 2.61], [4.71, 7.88, 2.35], [1.78, 9.28, 11.65], [8.09, 7.85, 0.91], [4.99, 0.78, 1.49], [7.89, 7.85, 4.67]]}}, "density": {"method": "The volume that VASP's r²SCAN+rVV10 gave after the learned potential's quench.", "known_error": "It was about 4% under the measured density in 32 chalcogenide glasses and films.", "g_per_cm3": 3.15}, "thermal_conductivity": {"method": "Calculated by the harmonic theory of Allen and Feldman, in r²SCAN+rVV10 without spin, by our plane-wave PAW DFT code. That relaxed the cell's atoms again at its volume, to 0.003 eV/Å, and found its force constants by perturbation theory, at 420 eV and Γ. They were interpolated to 4×4×4 wavevectors. The long-ranged forces of the Born charges are left out in this cell, where the filled and empty levels at that k-point, which may be a defect's, lie within 0.5 eV, and the levels there are smeared by 0.05 eV. A mode's diffusivity sums its couplings to the others by the heat flux, and we gave that sum's delta function a Gaussian's standard deviation of 0.65 meV, which is four spacings of the lower half of the modes. The modes have Bose–Einstein statistics, and the structure is frozen at every temperature. Anharmonicity, the long free paths of sound waves, any electrons' heat and a film's interfaces are left out.", "known_error": "It usually reads low, and it failed its check on changes. For about 35 chalcogenide glasses and films at room temperature, it gave a median of about 0.75 of the measured value, and 0.6 to 1.15 for eight in ten. Most bulk selenides read about 0.7, as did Ge₂Sb₂Te₅, the best-measured film, while one laboratory's films and two Te-rich glasses mostly read high. It followed the changes among bulk Ge–Ga–Se glasses, but among like tellurides it did worse than assuming none. Other temperatures are unchecked, and many such glasses soften or crystallise below 600 K.", "at_300_k_w_per_m_k": 0.248, "along_x_y_and_z_at_300_k_w_per_m_k": [0.265, 0.233, 0.245], "by_temperature_w_per_m_k": {"100 K": 0.199, "150 K": 0.224, "200 K": 0.236, "250 K": 0.243, "300 K": 0.248, "400 K": 0.252, "500 K": 0.255, "600 K": 0.256}}, "run_times": ["r²SCAN+rVV10 relaxation, perturbation theory and Allen–Feldman sums in our DFT code (97 atoms): 605 s on 16 vCPUs (AMD EPYC)."]}